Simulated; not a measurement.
{"material": "rutile TiO₂ with 1 Lu for Ti and 1 interstitial H in 8 formula units, in the lowest arrangement found, stress-free", "wanted": "its permittivity, soft modes and gap, as a capacitor's dielectric", "series": ["rutile TiO₂ with 1 M for Ti and 1 interstitial H in 8 formula units, in the lowest arrangement found, stress-free: M changes", "rutile TiO₂ with n times 1 Lu for Ti and 1 interstitial H, in the lowest arrangement found, stress-free: the share changes", "rutile TiO₂ with 1 Lu for Ti in 8 formula units, made neutral, in the lowest arrangement found, stress-free: what makes it neutral changes"], "method": "Plane-wave PAW DFT in VASP 6.6.1 (a patched build, r10), at 0 K and without spin, in a neutral periodic cell, Ti₇LuHO₁₆. It has a cutoff of 600 eV, mostly the GW potentials, a correction for Pulay stress, and 16 k-points, moved a quarter of a step off Γ. The 4f shell of Lu is held in the core. The learned potential PET-MAD relaxed all 5 distinct arrangements of the added and missing atoms. It then searched for distortions from 184 shaken starts, and PBEsol relaxed its lowest minimum. The arrangements had two searches, of which the second and longer favoured symmetric ones, and replaced the first only if PBEsol put it 3 meV per formula unit lower. Each functional relaxed the atoms and the lattice itself, and went on downhill wherever a vibration at Γ was unstable, alone or with a strain, whose stiffness was taken from the learned potential. So only distortions with this cell's period were tried. Force constants are by central differences: along all 72 directions in PBEsol, and along the soft and polar ones (12 in r²SCAN+rVV10 and 14 in the LDA) in the others, with PBEsol's between the rest. Optical permittivities and Born charges are by perturbation theory, which VASP doesn't have for meta-GGAs. So each permittivity that is labelled r²SCAN+rVV10 has that functional's structure and forces, but PBEsol's optical part and Born charges on that structure. For fields of 1 MV/cm, the atoms are relaxed at fixed strain under the field's forces on their zero-field Born charges, with the symmetry that the field leaves. Gaps are on a finer mesh through Γ. A hybrid's is for the r²SCAN+rVV10 structure, as PBEsol's gap there plus the hybrid's change from it on a coarse mesh. The dielectric-dependent hybrid is PBE0 with its share of exact exchange set to 1 over PBEsol's mean optical permittivity there.", "definitions": "Permittivities are relative and at fixed strain, for one domain with classical ions at 0 K, and have no part from moving walls, hopping defects or carriers. a, b and c are the conventional axes of the ideal rutile structure, as this cell deforms them. Where it shears them, values along a, b and c are along the three perpendicular directions that lie nearest to them. A mean is a third of the trace. A numerical range is for every force constant being 0.1 eV/Å² stiffer or softer, and a permittivity is given as over a value where a direction that carries a dipole is too flat to resolve. The permittivity between two fields is the change in electric displacement over the change in field, each applied to the relaxed cell. An axis's soft mode is the lowest transverse vibration that gives at least a tenth of the ions' permittivity along it, or else the one that gives most. Where several give about a tenth, a slight change in the forces can change which that is. A negative frequency is an imaginary one. A polar distortion is one that allows a polarisation which the ions on their ideal sites wouldn't, and may be only a dopant's off-centring. Shifts are from the nearest ideal sites, less the anions' mean shift. Their polarisation has no part from the electrons, and includes that of the atoms that move around a dopant or vacancy, which isn't ferroelectricity. Space groups hold within 0.012 Å, and coordinations are Hoppe's effective ones. A cell's framework is the bonds of the cations on Ti's sites, up to 1.3 times each one's mean length. The cell counts as its phase while it keeps most of the ideal framework's bonds, gains few others, and keeps roughly its shape, so it may be tilted, distorted, or rebuilt around a dopant.", "known_errors": ["Against measurements, where the first method is judged by marks that were set beforehand. In these checks alone, a cell with any polar distortion counts as having a 1/ε of 0, since none of the measured crystals is ferroelectric.", "1/ε of rutile, anatase, SnO₂ and GeO₂ at room temperature, in r²SCAN+rVV10, PBEsol and the LDA: 7 values are off by a mean 27%, 31% and 21%, or with signs −23%, −31% and −19% (mark 20%). That misses.", "1/ε of rutile, titanates and BaZrO₃ under 50 K, in r²SCAN+rVV10, PBEsol and the LDA: 6 values are off by a mean 32%, 49% and 31%, or with signs −27%, −49% and −2.7% (mark 20%). That misses.", "1/ε between undoped oxides or their axes, in r²SCAN+rVV10, PBEsol and the LDA: 20 changes are off by 23%, 24% and 26% of their mean size (mark 50%); the sign is right in 20, 20 and 20 of 20 (mark 80%). That passes. Scored again afterwards, with each polar cell's own permittivity: 20 changes are off by 24%, 26% and 26% of their mean size; the sign is right in 20, 19 and 20 of 20.", "1/ε with doping or alloying, in rutile, perovskites and MgO, where Al in rutile has only a sign, in r²SCAN+rVV10, PBEsol and the LDA: 7 changes are off by 132%, 122% and 136% of their mean size (mark 50%); the sign is right in 8, 5 and 7 of 10 (mark 80%). That misses. Scored again afterwards, with each polar cell's own permittivity: 7 changes are off by 62%, 72% and 63% of their mean size; the sign is right in 8, 6 and 7 of 10.", "SrTiO₃'s permittivity between ±1 MV/cm at room temperature, from a fit that is probably extrapolated, and which of two directions in rutile a field lowers more, in r²SCAN+rVV10, PBEsol and the LDA: 1 value is off by 39%, 54% and 17%, or with signs 39%, 54% and 17% (mark 30%); the sign is right in 1, 1 and 1 of 1 (mark 100%). That misses.", "Undoped oxides' soft modes at room temperature, in r²SCAN+rVV10, PBEsol and the LDA: 11 values are off by a mean 17%, 27% and 15%, or with signs −14%, −27% and −9% (mark 15%). That misses.", "Undoped oxides' lattice constants at room temperature, in r²SCAN+rVV10, PBEsol and the LDA: 12 values are off by a mean 0.2%, 0.3% and 1.2%, or with signs −0.2%, −0.3% and −1.2% (mark 0.5%). That passes.", "Undoped oxides' optical permittivity, which for the first method is PBEsol's on its structure, in r²SCAN+rVV10, PBEsol and the LDA: 7 values are off by a mean 15%, 16% and 15%, or with signs 15%, 16% and 15% (mark 10%). That misses.", "Undoped oxides' gaps, mostly optical ones, in HSE06, the dielectric-dependent hybrid, r²SCAN+rVV10, PBEsol and the LDA: 18 values are off by a mean 8%, 6%, 29%, 42% and 40%, or with signs −2.6%, 3.0%, −29%, −42% and −40% (mark 10%); 11 changes are off by 38%, 20%, 38%, 48% and 43% of their mean size (mark 50%); the sign is right in 10, 11, 10, 9 and 10 of 11 (mark 80%). That passes.", "Undoped rutile TiO₂ is much too soft here. Its permittivity in r²SCAN+rVV10 is about 270 along a and 440 along c, against a measured 90 and 167 at room temperature, and 115 and 251 at 4 K (Samara and Peercy). So it probably turns polar too readily with strain or dopants. In PBEsol even the stress-free crystal distorts, by its vibration at (½, ½, ¼), which the real one doesn't.", "A ferroelectric cell's permittivity is that of one frozen domain. So a dopant or strain that makes it more polar can lower it here, and yet raise it at room temperature, by bringing the Curie point nearer. No such permittivity has a check against measurements.", "A finer k-mesh moved a soft mode's force constant by up to 0.1 eV/Å² in rutile, anatase and SrTiO₃, which is about 3% of a permittivity of 100, and 30% of one of 1,000. Equivalent axes can differ by as much. Four cases were repeated whole on finer meshes, which moved their gaps by under 1%.", "In the first 63 repeats in Quantum ESPRESSO, with other potentials, PBEsol's 1/ε differed by a median 3%. Soft crystals differed more: KTaO₃'s permittivity was about 330 here and 2,500 there, and BaO's 109 and 75.", "A doped cell is one arrangement, and not an average over them. So the arrangement, and the cell's shape, can decide the sign of a change, and of a trend with the share.", "The learned potential slightly favours polar forms. Of the first 135 cells that were searched again from another seed, two ended lower, by 1 and 4 meV per formula unit. "], "static_permittivity_along_a_b_c": {"r²SCAN+rVV10": [72.8, 70.9, 79.0], "PBEsol": [77.8, 72.4, 88.3], "LDA": [72.7, 65.9, 81.6]}, "mean_static_permittivity": {"r²SCAN+rVV10": 74.2, "PBEsol": 79.5, "LDA": 73.4}, "principal_static_permittivities": {"r²SCAN+rVV10": [35.4, 77.3, 110], "PBEsol": [33.6, 85.2, 120], "LDA": [39.5, 79.9, 101]}, "optical_permittivity_along_a_b_c": {"PBEsol on the r²SCAN+rVV10 structure": [6.39, 6.33, 7.2], "PBEsol": [6.32, 6.27, 7.15], "LDA": [6.55, 6.47, 7.32]}, "along c (the most polarisable axis in PBEsol)": {"static_permittivity's_numerical_range": {"r²SCAN+rVV10": [76.7, 81.6], "PBEsol": [85.1, 92.0], "LDA": [79.3, 84.1]}, "permittivity_between_fields_of_±1_MV_per_cm": {"r²SCAN+rVV10": 78.6, "PBEsol": 88.1, "LDA": 81.1}, "polarisation_gained_in_each_field_uC_per_cm2": {"r²SCAN+rVV10": [6.76, 6.97], "PBEsol": [7.43, 7.99], "LDA": [7.02, 7.16]}, "energy_stored_in_each_field_J_per_cm3": {"r²SCAN+rVV10": [3.36, 3.48], "PBEsol": [3.65, 4.01], "LDA": [3.48, 3.58]}}, "soft_mode_along_a_b_c_per_cm": {"r²SCAN+rVV10": [171, 171, 101], "PBEsol": [165, 165, 97], "LDA": [177, 177, 104]}, "its_share_of_the_ions'_permittivity": {"r²SCAN+rVV10": [0.6, 0.63, 0.2], "PBEsol": [0.59, 0.65, 0.22], "LDA": [0.61, 0.32, 0.22]}, "the_cell's_lowest_and_highest_optical_vibration_per_cm": {"PBEsol": [57, 3273]}, "gap_eV": {"r²SCAN+rVV10": 2.55, "PBEsol": 2.2, "LDA": 2.16, "HSE06": 3.74, "dielectric-dependent hybrid": 3.55}, "dielectric-dependent_hybrid's_share_of_exact_exchange": 0.151, "space_group": {"r²SCAN+rVV10": "P1, whose arrangement is itself polar", "PBEsol": "P1, whose arrangement is itself polar", "LDA": "P1, whose arrangement is itself polar"}, "a_b_c_A": {"r²SCAN+rVV10": [4.72, 4.601, 3.013], "PBEsol": [4.733, 4.609, 3.003], "LDA": [4.693, 4.535, 2.981]}, "angles_deg": {"r²SCAN+rVV10": [89.8, 90.0, 87.7], "PBEsol": [89.8, 90.0, 87.5], "LDA": [89.8, 90.0, 88.0]}, "volume_per_formula_unit_A3": {"r²SCAN+rVV10": 32.68, "PBEsol": 32.72, "LDA": 31.7}, "mean_polar_shift_of_Ti_along_a_b_c_A": {"r²SCAN+rVV10": [0.033, 0.069, 0.008], "PBEsol": [0.036, 0.075, 0.011], "LDA": [0.029, 0.056, 0.007]}, "polarisation_of_the_ions'_shifts_by_formal_charges_uC_per_cm2": {"r²SCAN+rVV10": 13.5, "PBEsol": 14.8, "LDA": 11.3}, "what_explains_them_in_r²SCAN+rVV10": {"by_element": {"Ti": {"mean_bond_A": 1.942, "shortest_bond_A": 1.838, "coordination": 5.5, "largest_shift_A": 0.23, "mean_PBEsol_born_charge_along_a_b_c_e": [5.82, 5.7, 6.78]}, "Lu": {"mean_bond_A": 2.152, "shortest_bond_A": 2.126, "coordination": 6.0, "largest_shift_A": 0.04, "mean_PBEsol_born_charge_along_a_b_c_e": [4.3, 4.13, 4.95]}, "O": {"largest_shift_A": 0.25, "mean_PBEsol_born_charge_along_a_b_c_e": [-2.85, -2.8, -3.3]}, "H": {"mean_bond_A": 0.979, "shortest_bond_A": 0.979, "coordination": 1.0, "largest_shift_A": 0.21, "mean_PBEsol_born_charge_along_a_b_c_e": [0.47, 0.84, 0.37]}}, "framework's_bonds": {"ideal": 48, "lost": 0, "new": 0}, "valence_edge": {"over_the_mean_potential_at_the_oxygen_cores_eV": 122.55, "elements'_shares": {"O": 0.97}}, "conduction_edge": {"over_the_mean_potential_at_the_oxygen_cores_eV": 125.1, "elements'_shares": {"Ti": 0.95}}}, "changes": {"from": "rutile TiO₂, stress-free", "1000 over the mean static permittivity": {"r²SCAN+rVV10": 10.4, "PBEsol": 10.5, "LDA": 9.5, "methods_agree_on_the_sign": "yes"}, "the permittivity between fields of ±1 MV/cm along the most polarisable axis": {"r²SCAN+rVV10": -225.4, "PBEsol": -326.9, "LDA": -190.9, "methods_agree_on_the_sign": "yes"}, "the gap, in eV": {"r²SCAN+rVV10": 0.34, "PBEsol": 0.33, "LDA": 0.32, "HSE06": 0.34, "dielectric-dependent hybrid": 0.55, "methods_agree_on_the_sign": "yes"}}, "r²SCAN+rVV10_structure": {"cell_A": [[4.811, 4.691, 0.009], [4.627, -4.508, -0.008], [-4.72, -0.102, -6.026]], "fractional_positions": {"Ti": "0.4007 0.8735 0.7607; 0.1389 0.6300 0.2589; 0.8697 0.3611 0.7291; 0.6226 0.1157 0.2487; 0.0202 0.0016 0.9935; 0.7786 0.7444 0.4978; 0.4679 0.4905 0.0057", "Lu": "0.2523 0.2527 0.5001", "O": "0.3948 0.1839 0.7807; 0.3742 0.5942 0.7839; 0.0558 0.7553 0.4986; 0.4365 0.7394 0.5027; 0.0915 0.3162 0.2150; 0.1176 0.9047 0.2188; 0.1874 0.4870 0.9988; 0.8633 0.0677 0.7436; 0.8821 0.6770 0.7449; 0.5677 0.2586 0.4987; 0.9325 0.2376 0.4982; 0.6356 0.4314 0.2572; 0.3075 0.0136 0.0072; 0.6955 0.9818 0.0046; 0.6160 0.8213 0.2577; 0.7919 0.5301 0.9973", "H": "0.7712 0.6808 0.9976"}}, "run_times": ["a search with the learned potential PET-MAD, 2 runs (25 atoms): 127 to 133 s each on 16 vCPUs (AMD EPYC, Intel Xeon).", "a search with the learned potential PET-MAD, 2 runs (25 atoms): 221 to 251 s each on 32 vCPUs (AMD EPYC).", "PBEsol relaxation in VASP, 5 runs (25 atoms): 210 to 375 s each on 16 vCPUs (AMD EPYC).", "PBEsol forces on displaced atoms in VASP, 16 runs (25 atoms): 712 to 1,445 s each on 16 vCPUs (AMD EPYC, Intel Xeon).", "r²SCAN+rVV10 relaxation in VASP, 2 runs (25 atoms): 1,048 to 1,350 s each on 16 vCPUs (AMD EPYC).", "PBEsol permittivity and Born charges by perturbation theory in VASP, 3 runs (25 atoms): 826 to 1,378 s each on 16 vCPUs (AMD EPYC).", "r²SCAN+rVV10 forces on displaced atoms in VASP, 11 runs (25 atoms): 570 to 1,083 s each on 16 vCPUs (AMD EPYC, Intel Xeon).", "r²SCAN+rVV10 relaxation under constant forces in VASP, 2 runs (25 atoms): 1,037 to 1,366 s each on 16 vCPUs (AMD EPYC).", "r²SCAN+rVV10 levels on a fine mesh in VASP (25 atoms): 553 s on 16 vCPUs (Intel Xeon).", "PBEsol relaxation under constant forces in VASP, 2 runs (25 atoms): 406 to 408 s each on 16 vCPUs (AMD EPYC, Intel Xeon).", "PBEsol levels on a fine mesh in VASP, 3 runs (25 atoms): 204 to 361 s each on 16 vCPUs (AMD EPYC, Intel Xeon).", "LDA relaxation in VASP, 2 runs (25 atoms): 297 to 635 s each on 16 vCPUs (AMD EPYC).", "LDA forces on displaced atoms in VASP, 8 runs (25 atoms): 122 to 1,201 s each on 16 vCPUs (AMD EPYC).", "LDA permittivity and Born charges by perturbation theory in VASP (25 atoms): 1,290 s on 16 vCPUs (AMD EPYC).", "LDA relaxation under constant forces in VASP, 2 runs (25 atoms): 317 to 417 s each on 16 vCPUs (AMD EPYC, Intel Xeon).", "LDA levels on a fine mesh in VASP (25 atoms): 307 s on 16 vCPUs (AMD EPYC).", "HSE06 single point in VASP, 2 runs (25 atoms): 582 to 646 s each on 32 vCPUs (AMD EPYC, Intel Xeon).", "dielectric-dependent hybrid single point in VASP (25 atoms): 763 s on 32 vCPUs (AMD EPYC)."]}